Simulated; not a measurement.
{"formula": "CsSnI3", "space_group": "Pm-3m", "property": "Mössbauer parameters", "of": {"nucleus": "119Sn"}, "method": {"name": "r²SCAN+rVV10", "program": "dft", "known_error": "In our tests its isomer shifts missed 27 measured ones by 0.12 mm/s on average, and its splittings were typically a quarter off, and too large for tin(II)."}, "notes": ["The parameters are for atoms at rest. Velocities are for the γ ray of 23.87 keV.", "The isomer shift is against CaSnO₃ or SnO₂, from the density at the nucleus by a straight line that is fitted to the measured shifts of 27 sites. How well it ranks similar crystals hasn't been tested.", "The values leave out spin–orbit coupling.", "The remaining notes are on the crystal's structure and ground state.", "A real form can lie above another if it is made at high pressure or temperature. DFT can also misrank two forms, as r²SCAN puts rutile above anatase, and hcp Co above bcc.", "The ground state's two gaps alone don't show whether spin–orbit coupling has inverted the bands.", "With spin–orbit coupling a gap in r²SCAN+rVV10 is usually too narrow, unless the bands are inverted, so it needn't be nearer the real one than the gap without."], "caution": "The crystal's structure or ground state is in some doubt; see the notes after the results.", "values": {"sites": {"Sn": {"isomer_shift_mm_per_s": 3.78, "quadrupole_splitting_mm_per_s": 0}}}, "structure": {"cell": {"a": 6.154}, "sites": [["Cs", "1a", 0, 0, 0], ["Sn", "1b", 0.5, 0.5, 0.5], ["I", "3c", 0, 0.5, 0.5]], "relaxed_in": "r²SCAN+rVV10", "starting_structure": "a measured one from the Crystallography Open Database"}, "ground_state": {"method": "r²SCAN+rVV10", "program": "dft", "energy_above_hull_meV_per_atom": 27, "magnetic_order": "none"}, "notes_on_the_results": {"notes": ["By Löwdin's projections, Sn's valence shell holds 1.89 s and 1.80 p electrons. These counts move charge from anions to cations, so they compare only between sites with like neighbours, and to about 0.03 electron. In a few test crystals an s electron was worth about +3.6 mm/s of shift, and a p electron −0.4.", "The remaining notes are on the crystal's structure and ground state.", "The crystal lies 27 meV per atom above another structure of this formula, a measured one (COD 4117956) in space group Pnma.", "In r²SCAN+rVV10, a gap as narrow as this crystal's is often half the real one, or less."]}, "run_times": {"this_property": ["r²SCAN+rVV10 single point with electric field gradients (5 atoms, 256 k-points): 8 s on 4 vCPUs (AMD EPYC).", "r²SCAN+rVV10 single point (5 atoms, 256 k-points): 10 s on 4 vCPUs (AMD EPYC).", "Together these used 72 vCPU-seconds."]}}